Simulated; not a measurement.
{"formula": "MnNi4Ga3", "space_group": "R-3m", "property": "magnetic ground state among collinear orders", "method": {"name": "r²SCAN", "program": "dft", "known_error": "On metals of V to Ni other than oxides and halides in our tests, it told rightly whether a magnet has a net moment or is an antiferromagnet in 82 of 96, made strong magnets' net moments 14% too large on average, and gave moments to 13 of 22 that have no magnetic order. Its competing phases and elements may have used any of our builds. Put on one zero, their energies agreed within 0.13 meV per atom in nine of ten, but about one magnetic run in fifty ended in another state."}, "notes": ["The moments are spins alone, and a site's is that within a sphere whose radius is about 0.4 of its atom's shortest bond.", "A label such as Ni1 counts that element's sites, in the structure's order.", "Moments that are too large can reverse the polarisation's sign, as they do in iron.", "In our tests r²SCAN made most magnetic metals' net moments too large, a few by over half. A weak moment can be several times too large, and even a large one may not be real."], "caution": "Some of these results are doubtful; see the notes after them.", "values": {"magnetic_order": "ferromagnetic", "kind_of_order_is_decided_in_this_method": true, "net_moment_μB_per_formula_unit": 4.6, "magnetisation_T": 0.56, "site_moments_μB": {"Mn": 3.7, "Ni1": 0.07, "Ni2": 0.38}, "spin_polarisation_at_fermi_level_percent": -25, "list_of_orders": [{"order": "parallel spins", "energy_meV_per_magnetic_atom": 0}, {"order": "spins opposed in none of the Mn–Mn pairs at 4.07 Å, none at 7.05 Å and all at 7.08 Å", "energy_meV_per_magnetic_atom": 11.9}, {"order": "spins opposed in 2/3 of the Mn–Mn pairs at 4.07 Å, 2/3 at 7.05 Å and 2/3 at 7.08 Å", "energy_meV_per_magnetic_atom": 37}, {"order": "spins opposed in 1/3 of the Mn–Mn pairs at 4.07 Å, 2/3 at 7.05 Å and 1/6 at 7.08 Å", "energy_meV_per_magnetic_atom": 39}]}, "structure": {"cell": {"a": 4.072, "c": 20.029}, "sites": [["Mn", "3a", 0, 0, 0], ["Ni", "6c", 0, 0, 0.1276], ["Ni", "6c", 0, 0, 0.3776], ["Ga", "3b", 0, 0, 0.5], ["Ga", "6c", 0, 0, 0.2536]], "relaxed_in": "r²SCAN", "starting_structure": "a calculated one from the Alexandria database"}, "ground_state": {"method": "r²SCAN", "program": "dft", "energy_above_hull_meV_per_atom": 26}, "notes_on_the_results": {"notes": ["By their coarse meshes of k-points, the list's energies can be several meV off.", "The polarisation is averaged over about 0.1 eV, and is negative since it favours the minority spin.", "This is the lowest state found from eight collinear starts. The list's distances and energies, per Mn, are from rougher runs with fewer k-points, on the structure relaxed from parallel spins. With the full k-points, and relaxed only where that promised a gain, the best other state lies 12.0 meV per Mn higher. The list leaves out further states, from +46 up."]}}